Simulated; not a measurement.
{"series": "an impurity on one Al site of amorphous Al₂O₃ (at atom Al149) in a stack of amorphous Al₂O₃ on amorphous InGa₃Zn₂O₈, by its element", "what_changes": "its element", "about": "These values are gathered from the members' own records, and the series may have further members that aren't given here. A pair of members is compared in the methods that have both. The methods disagree on it if two put it in opposite orders, each by more than any stated margin, and it's otherwise too close to tell if one is within that margin. Signs are counted likewise. A percentage is null where the mean size is within the margin. Agreement between methods doesn't show that they're right.", "quantities": [{"quantity": "the formation energy of charge +1, in eV, with atoms exchanged with their elements and the Fermi level at the valence edge of amorphous InGa₃Zn₂O₈", "methods_and_checks": ["Plane-wave PAW DFT, with waves that fade out about a cutoff of 510 eV and end at 561, the one k-point (¼, ¼, ¼) and 0.01 eV of Gaussian smearing. The meta-GGA r²SCAN and the screened hybrid HSE06 each relaxed all the atoms, at a fixed lattice. Each cell is a periodic stack of 200 to 350 atoms or so, and a charge's images are corrected for in a model of layered dielectrics. Each charge has the lowest form that a search found near that site with the charge kept at the defect. Where a level lies outside the stack's gap, one of its charges is only metastable, and may lie several eV over a form that gives its carrier to the bands. A layer's band edges are calculated apart, in the same functional on a k-mesh, and lined up by the potential at its inner atoms. They are the bulk material's, and lack a thin layer's confinement, though a monolayer's are those of the lone sheet. A crystal's have r²SCAN's shift from spin–orbit coupling, which nothing else has, and a glass's lie in the tails of its bands. Against 10 measured levels of dangling bonds at Si and SiC under SiO₂, HSE06 was 0.58 eV off on average (28% of the gap). That failed our check, as it did no better between like cases than predicting no change. On Si its +1/0 levels were on average 0.31 eV too low (28%), and its 0/−1 levels 0.13 eV too high (12%). On SiC those of a C adatom over a second-layer C, which may not be the measured centre, were 2.01 eV too high (62%). Against 46 measured levels of main-group defects in bulk crystals, placed in the middle of such stacks' channels, HSE06 gave a value for 43, and was 0.13 eV off on average (7% of the gap). That missed our marks, but beat predicting no change between like cases. Against 24 measured levels of transition metals placed likewise, HSE06 was 0.18 eV off on average (13% of the gap). That passed our check. Against 9 measured levels in insulators, which are less surely assigned, HSE06 gave a value for 7, and was 0.54 eV off on average (8% of the insulator's calculated gap), mostly too low. That missed our marks, but beat predicting no change between like cases. Against 36 measured valence offsets at insulators, HSE06 was 0.73 eV off on average (36% of their size), mostly too low. That missed our marks, but beat predicting no change between like cases. HSE06's isotropic hyperfine couplings were a median of 22% from 9 measured ones. That missed our marks, but beat predicting no change between like cases."], "members": [{"member": "C in place of Al, 0.6 Å into the amorphous InGa₃Zn₂O₈ from interface 1, amorphous InGa₃Zn₂O₈ under amorphous Al₂O₃ (at Al149, which was bonded to five O)", "note": "A cell of twice the area moves HSE06's energy of charge +1 by +0.22 eV, so the values aren't converged to better than that.", "HSE06": 3.01, "HISS": 2.82, "r²SCAN": 4.25}, {"member": "Ge in place of Al, 0.1 Å into the amorphous InGa₃Zn₂O₈ from interface 1, amorphous InGa₃Zn₂O₈ under amorphous Al₂O₃ (at Al149, which was bonded to five O)", "HSE06": 0.9, "HISS": 0.59, "r²SCAN": 1.96}, {"member": "La in place of Al, 0.4 Å into the amorphous InGa₃Zn₂O₈ from interface 1, amorphous InGa₃Zn₂O₈ under amorphous Al₂O₃ (at Al149, which was bonded to five O)", "note": "In HSE06 these atoms have left their sites in the clean stack, by up to 2.1 Å: in charge +2, O130. The energies and levels of such a charge include that rearrangement. In charge 0 the atoms ended in different forms in HSE06 and r²SCAN, so part of their difference is one of structure. In HSE06's charge +2 the stack has rebonded well beyond the defect, and an atom over 5 Å away has moved by over 1 Å. Its energy and levels include that rearrangement. In HSE06's charge +2 the stack's own anions have bonded to each other (O117–O130), which takes two holes. A level that makes such a bond may be the stack's own, and the search reaches it beside only some defects. In a cell of twice the area, charge 0 relaxed to other bonds, which is part of its change there. In HSE06's charge +2 the atoms that have moved or rebonded reach nearly or right across the cell, so that form may need its own periodic images. ", "HSE06": 0.6, "HISS": 0.31, "r²SCAN": 1.38}, {"member": "Mg in place of Al, 0.0 Å into the amorphous InGa₃Zn₂O₈ from interface 1, amorphous InGa₃Zn₂O₈ under amorphous Al₂O₃ (at Al149, which was bonded to five O)", "note": "In HSE06's charge +1 the stack's own anions have bonded to each other (O130–O204), which takes two holes. A level that makes such a bond may be the stack's own, and the search reaches it beside only some defects.", "HSE06": 2.97, "HISS": 2.65, "r²SCAN": 3.93}, {"member": "Mo in place of Al, 0.0 Å into the amorphous InGa₃Zn₂O₈ from interface 1, amorphous InGa₃Zn₂O₈ under amorphous Al₂O₃ (at Al149, which was bonded to five O)", "HSE06": 1.48, "HISS": 0.74, "r²SCAN": 2.52}, {"member": "Si in place of Al, 0.3 Å into the amorphous InGa₃Zn₂O₈ from interface 1, amorphous InGa₃Zn₂O₈ under amorphous Al₂O₃ (at Al149, which was bonded to five O)", "HSE06": -2.49, "HISS": -3.03, "r²SCAN": -1.46}, {"member": "Ti in place of Al, 0.0 Å into the amorphous InGa₃Zn₂O₈ from interface 1, amorphous InGa₃Zn₂O₈ under amorphous Al₂O₃ (at Al149, which was bonded to five O)", "HSE06": -3.14, "HISS": -3.72, "r²SCAN": -2.1}], "agreement": {"margin": 0.05, "all methods": {"on_each_member's_sign": {"agree": 7, "disagree": 0}, "on_each_pair's_order": {"agree": 20, "disagree": 0, "too_close_to_tell": 1}}, "HISS against HSE06": {"on_each_member's_sign": {"agree": 7, "disagree": 0}, "on_each_pair's_order": {"agree": 20, "disagree": 0, "too_close_to_tell": 1}, "mean_difference": -0.424, "mean_absolute_difference_as_percent_of_the_mean_size": 20.4, "mean_absolute_difference_in_changes_between_members_as_percent_of_their_mean_size": 8.1}, "r²SCAN against HSE06": {"on_each_member's_sign": {"agree": 7, "disagree": 0}, "on_each_pair's_order": {"agree": 20, "disagree": 0, "too_close_to_tell": 1}, "mean_difference": 1.02, "mean_absolute_difference_as_percent_of_the_mean_size": 49.0, "mean_absolute_difference_in_changes_between_members_as_percent_of_their_mean_size": 5.3}}}, {"quantity": "the level +2/+1, in eV over the valence edge of amorphous InGa₃Zn₂O₈", "methods_and_checks": ["Plane-wave PAW DFT, with waves that fade out about a cutoff of 510 eV and end at 561, the one k-point (¼, ¼, ¼) and 0.01 eV of Gaussian smearing. The meta-GGA r²SCAN and the screened hybrid HSE06 each relaxed all the atoms, at a fixed lattice. Each cell is a periodic stack of 200 to 350 atoms or so, and a charge's images are corrected for in a model of layered dielectrics. Each charge has the lowest form that a search found near that site with the charge kept at the defect. Where a level lies outside the stack's gap, one of its charges is only metastable, and may lie several eV over a form that gives its carrier to the bands. A layer's band edges are calculated apart, in the same functional on a k-mesh, and lined up by the potential at its inner atoms. They are the bulk material's, and lack a thin layer's confinement, though a monolayer's are those of the lone sheet. A crystal's have r²SCAN's shift from spin–orbit coupling, which nothing else has, and a glass's lie in the tails of its bands. Against 10 measured levels of dangling bonds at Si and SiC under SiO₂, HSE06 was 0.58 eV off on average (28% of the gap). That failed our check, as it did no better between like cases than predicting no change. On Si its +1/0 levels were on average 0.31 eV too low (28%), and its 0/−1 levels 0.13 eV too high (12%). On SiC those of a C adatom over a second-layer C, which may not be the measured centre, were 2.01 eV too high (62%). Against 46 measured levels of main-group defects in bulk crystals, placed in the middle of such stacks' channels, HSE06 gave a value for 43, and was 0.13 eV off on average (7% of the gap). That missed our marks, but beat predicting no change between like cases. Against 24 measured levels of transition metals placed likewise, HSE06 was 0.18 eV off on average (13% of the gap). That passed our check. Against 9 measured levels in insulators, which are less surely assigned, HSE06 gave a value for 7, and was 0.54 eV off on average (8% of the insulator's calculated gap), mostly too low. That missed our marks, but beat predicting no change between like cases. Against 36 measured valence offsets at insulators, HSE06 was 0.73 eV off on average (36% of their size), mostly too low. That missed our marks, but beat predicting no change between like cases. HSE06's isotropic hyperfine couplings were a median of 22% from 9 measured ones. That missed our marks, but beat predicting no change between like cases."], "members": [{"member": "La in place of Al, 0.4 Å into the amorphous InGa₃Zn₂O₈ from interface 1, amorphous InGa₃Zn₂O₈ under amorphous Al₂O₃ (at Al149, which was bonded to five O)", "note": "In HSE06 these two charges are never the lowest together. In HSE06 these atoms have left their sites in the clean stack, by up to 2.1 Å: in charge +2, O130. The energies and levels of such a charge include that rearrangement. In charge 0 the atoms ended in different forms in HSE06 and r²SCAN, so part of their difference is one of structure. In HSE06's charge +2 the stack has rebonded well beyond the defect, and an atom over 5 Å away has moved by over 1 Å. Its energy and levels include that rearrangement. In HSE06's charge +2 the stack's own anions have bonded to each other (O117–O130), which takes two holes. A level that makes such a bond may be the stack's own, and the search reaches it beside only some defects. In a cell of twice the area, charge 0 relaxed to other bonds, which is part of its change there. In HSE06's charge +2 the atoms that have moved or rebonded reach nearly or right across the cell, so that form may need its own periodic images. ", "HSE06": 2.61, "HISS": 3.39, "TASK": 1.24, "r²SCAN": 1.45}, {"member": "Mo in place of Al, 0.0 Å into the amorphous InGa₃Zn₂O₈ from interface 1, amorphous InGa₃Zn₂O₈ under amorphous Al₂O₃ (at Al149, which was bonded to five O)", "HSE06": 2.46, "HISS": 2.74, "TASK": 1.62, "r²SCAN": 1.71}], "agreement": {"margin": 0.05, "HISS against HSE06": {"on_each_member's_sign": {"agree": 2, "disagree": 0}, "on_each_pair's_order": {"agree": 1, "disagree": 0}, "mean_difference": 0.53, "mean_absolute_difference_as_percent_of_the_mean_size": 20.9, "mean_absolute_difference_in_changes_between_members_as_percent_of_their_mean_size": 333.3}, "TASK against HSE06": {"on_each_member's_sign": {"agree": 2, "disagree": 0}, "on_each_pair's_order": {"agree": 0, "disagree": 1}, "mean_difference": -1.1, "mean_absolute_difference_as_percent_of_the_mean_size": 43.6, "mean_absolute_difference_in_changes_between_members_as_percent_of_their_mean_size": 353.3}, "r²SCAN against HSE06": {"on_each_member's_sign": {"agree": 2, "disagree": 0}, "on_each_pair's_order": {"agree": 0, "disagree": 1}, "mean_difference": -0.955, "mean_absolute_difference_as_percent_of_the_mean_size": 37.7, "mean_absolute_difference_in_changes_between_members_as_percent_of_their_mean_size": 273.3}}}, {"quantity": "the level +1/0, in eV over the valence edge of amorphous InGa₃Zn₂O₈", "methods_and_checks": ["Plane-wave PAW DFT, with waves that fade out about a cutoff of 510 eV and end at 561, the one k-point (¼, ¼, ¼) and 0.01 eV of Gaussian smearing. The meta-GGA r²SCAN and the screened hybrid HSE06 each relaxed all the atoms, at a fixed lattice. Each cell is a periodic stack of 200 to 350 atoms or so, and a charge's images are corrected for in a model of layered dielectrics. Each charge has the lowest form that a search found near that site with the charge kept at the defect. Where a level lies outside the stack's gap, one of its charges is only metastable, and may lie several eV over a form that gives its carrier to the bands. A layer's band edges are calculated apart, in the same functional on a k-mesh, and lined up by the potential at its inner atoms. They are the bulk material's, and lack a thin layer's confinement, though a monolayer's are those of the lone sheet. A crystal's have r²SCAN's shift from spin–orbit coupling, which nothing else has, and a glass's lie in the tails of its bands. Against 10 measured levels of dangling bonds at Si and SiC under SiO₂, HSE06 was 0.58 eV off on average (28% of the gap). That failed our check, as it did no better between like cases than predicting no change. On Si its +1/0 levels were on average 0.31 eV too low (28%), and its 0/−1 levels 0.13 eV too high (12%). On SiC those of a C adatom over a second-layer C, which may not be the measured centre, were 2.01 eV too high (62%). Against 46 measured levels of main-group defects in bulk crystals, placed in the middle of such stacks' channels, HSE06 gave a value for 43, and was 0.13 eV off on average (7% of the gap). That missed our marks, but beat predicting no change between like cases. Against 24 measured levels of transition metals placed likewise, HSE06 was 0.18 eV off on average (13% of the gap). That passed our check. Against 9 measured levels in insulators, which are less surely assigned, HSE06 gave a value for 7, and was 0.54 eV off on average (8% of the insulator's calculated gap), mostly too low. That missed our marks, but beat predicting no change between like cases. Against 36 measured valence offsets at insulators, HSE06 was 0.73 eV off on average (36% of their size), mostly too low. That missed our marks, but beat predicting no change between like cases. HSE06's isotropic hyperfine couplings were a median of 22% from 9 measured ones. That missed our marks, but beat predicting no change between like cases."], "members": [{"member": "La in place of Al, 0.4 Å into the amorphous InGa₃Zn₂O₈ from interface 1, amorphous InGa₃Zn₂O₈ under amorphous Al₂O₃ (at Al149, which was bonded to five O)", "note": "In HSE06 these two charges are never the lowest together. In HSE06 these atoms have left their sites in the clean stack, by up to 2.1 Å: in charge +2, O130. The energies and levels of such a charge include that rearrangement. In charge 0 the atoms ended in different forms in HSE06 and r²SCAN, so part of their difference is one of structure. In HSE06's charge +2 the stack has rebonded well beyond the defect, and an atom over 5 Å away has moved by over 1 Å. Its energy and levels include that rearrangement. In HSE06's charge +2 the stack's own anions have bonded to each other (O117–O130), which takes two holes. A level that makes such a bond may be the stack's own, and the search reaches it beside only some defects. In a cell of twice the area, charge 0 relaxed to other bonds, which is part of its change there. In HSE06's charge +2 the atoms that have moved or rebonded reach nearly or right across the cell, so that form may need its own periodic images. ", "HSE06": 0.81, "HISS": 1.22, "TASK": -0.22, "r²SCAN": -0.02}, {"member": "Mg in place of Al, 0.0 Å into the amorphous InGa₃Zn₂O₈ from interface 1, amorphous InGa₃Zn₂O₈ under amorphous Al₂O₃ (at Al149, which was bonded to five O)", "note": "In HSE06 these two charges are never the lowest together. In HSE06's charge +1 the stack's own anions have bonded to each other (O130–O204), which takes two holes. A level that makes such a bond may be the stack's own, and the search reaches it beside only some defects.", "HSE06": 1.13, "HISS": 1.75, "TASK": -0.41}, {"member": "Ti in place of Al, 0.0 Å into the amorphous InGa₃Zn₂O₈ from interface 1, amorphous InGa₃Zn₂O₈ under amorphous Al₂O₃ (at Al149, which was bonded to five O)", "HSE06": 3.73, "HISS": 3.98, "TASK": 3.16}], "agreement": {"margin": 0.05, "HISS against HSE06": {"on_each_member's_sign": {"agree": 3, "disagree": 0}, "on_each_pair's_order": {"agree": 3, "disagree": 0}, "mean_difference": 0.427, "mean_absolute_difference_as_percent_of_the_mean_size": 22.6, "mean_absolute_difference_in_changes_between_members_as_percent_of_their_mean_size": 12.7}, "TASK against HSE06": {"on_each_member's_sign": {"agree": 1, "disagree": 2}, "on_each_pair's_order": {"agree": 2, "disagree": 1}, "mean_difference": -1.05, "mean_absolute_difference_as_percent_of_the_mean_size": 55.4, "mean_absolute_difference_in_changes_between_members_as_percent_of_their_mean_size": 33.2}}}, {"quantity": "the formation energy of charge +2, in eV, with atoms exchanged with their elements and the Fermi level at the valence edge of amorphous InGa₃Zn₂O₈", "methods_and_checks": ["Plane-wave PAW DFT, with waves that fade out about a cutoff of 510 eV and end at 561, the one k-point (¼, ¼, ¼) and 0.01 eV of Gaussian smearing. The meta-GGA r²SCAN and the screened hybrid HSE06 each relaxed all the atoms, at a fixed lattice. Each cell is a periodic stack of 200 to 350 atoms or so, and a charge's images are corrected for in a model of layered dielectrics. Each charge has the lowest form that a search found near that site with the charge kept at the defect. Where a level lies outside the stack's gap, one of its charges is only metastable, and may lie several eV over a form that gives its carrier to the bands. A layer's band edges are calculated apart, in the same functional on a k-mesh, and lined up by the potential at its inner atoms. They are the bulk material's, and lack a thin layer's confinement, though a monolayer's are those of the lone sheet. A crystal's have r²SCAN's shift from spin–orbit coupling, which nothing else has, and a glass's lie in the tails of its bands. Against 10 measured levels of dangling bonds at Si and SiC under SiO₂, HSE06 was 0.58 eV off on average (28% of the gap). That failed our check, as it did no better between like cases than predicting no change. On Si its +1/0 levels were on average 0.31 eV too low (28%), and its 0/−1 levels 0.13 eV too high (12%). On SiC those of a C adatom over a second-layer C, which may not be the measured centre, were 2.01 eV too high (62%). Against 46 measured levels of main-group defects in bulk crystals, placed in the middle of such stacks' channels, HSE06 gave a value for 43, and was 0.13 eV off on average (7% of the gap). That missed our marks, but beat predicting no change between like cases. Against 24 measured levels of transition metals placed likewise, HSE06 was 0.18 eV off on average (13% of the gap). That passed our check. Against 9 measured levels in insulators, which are less surely assigned, HSE06 gave a value for 7, and was 0.54 eV off on average (8% of the insulator's calculated gap), mostly too low. That missed our marks, but beat predicting no change between like cases. Against 36 measured valence offsets at insulators, HSE06 was 0.73 eV off on average (36% of their size), mostly too low. That missed our marks, but beat predicting no change between like cases. HSE06's isotropic hyperfine couplings were a median of 22% from 9 measured ones. That missed our marks, but beat predicting no change between like cases."], "members": [{"member": "La in place of Al, 0.4 Å into the amorphous InGa₃Zn₂O₈ from interface 1, amorphous InGa₃Zn₂O₈ under amorphous Al₂O₃ (at Al149, which was bonded to five O)", "note": "In HSE06 these atoms have left their sites in the clean stack, by up to 2.1 Å: in charge +2, O130. The energies and levels of such a charge include that rearrangement. In charge 0 the atoms ended in different forms in HSE06 and r²SCAN, so part of their difference is one of structure. In HSE06's charge +2 the stack has rebonded well beyond the defect, and an atom over 5 Å away has moved by over 1 Å. Its energy and levels include that rearrangement. In HSE06's charge +2 the stack's own anions have bonded to each other (O117–O130), which takes two holes. A level that makes such a bond may be the stack's own, and the search reaches it beside only some defects. In a cell of twice the area, charge 0 relaxed to other bonds, which is part of its change there. In HSE06's charge +2 the atoms that have moved or rebonded reach nearly or right across the cell, so that form may need its own periodic images. ", "HSE06": -2.02, "HISS": -3.08, "r²SCAN": -0.08}, {"member": "Mo in place of Al, 0.0 Å into the amorphous InGa₃Zn₂O₈ from interface 1, amorphous InGa₃Zn₂O₈ under amorphous Al₂O₃ (at Al149, which was bonded to five O)", "HSE06": -0.98, "HISS": -2.0, "r²SCAN": 0.81}, {"member": "Ta in place of Al, 0.1 Å into the amorphous InGa₃Zn₂O₈ from interface 1, amorphous InGa₃Zn₂O₈ under amorphous Al₂O₃ (at Al149, which was bonded to five O)", "HSE06": -4.5, "HISS": -5.61, "r²SCAN": -2.65}], "agreement": {"margin": 0.05, "all methods": {"on_each_member's_sign": {"agree": 2, "disagree": 1}, "on_each_pair's_order": {"agree": 3, "disagree": 0}}, "HISS against HSE06": {"on_each_member's_sign": {"agree": 3, "disagree": 0}, "on_each_pair's_order": {"agree": 3, "disagree": 0}, "mean_difference": -1.06, "mean_absolute_difference_as_percent_of_the_mean_size": 42.5, "mean_absolute_difference_in_changes_between_members_as_percent_of_their_mean_size": 2.6}, "r²SCAN against HSE06": {"on_each_member's_sign": {"agree": 2, "disagree": 1}, "on_each_pair's_order": {"agree": 3, "disagree": 0}, "mean_difference": 1.86, "mean_absolute_difference_as_percent_of_the_mean_size": 74.4, "mean_absolute_difference_in_changes_between_members_as_percent_of_their_mean_size": 4.3}}}, {"quantity": "the formation energy of charge 0, in eV, with atoms exchanged with their elements", "methods_and_checks": ["Plane-wave PAW DFT, with waves that fade out about a cutoff of 510 eV and end at 561, the one k-point (¼, ¼, ¼) and 0.01 eV of Gaussian smearing. The meta-GGA r²SCAN and the screened hybrid HSE06 each relaxed all the atoms, at a fixed lattice. Each cell is a periodic stack of 200 to 350 atoms or so, and a charge's images are corrected for in a model of layered dielectrics. Each charge has the lowest form that a search found near that site with the charge kept at the defect. Where a level lies outside the stack's gap, one of its charges is only metastable, and may lie several eV over a form that gives its carrier to the bands. A layer's band edges are calculated apart, in the same functional on a k-mesh, and lined up by the potential at its inner atoms. They are the bulk material's, and lack a thin layer's confinement, though a monolayer's are those of the lone sheet. A crystal's have r²SCAN's shift from spin–orbit coupling, which nothing else has, and a glass's lie in the tails of its bands. Against 10 measured levels of dangling bonds at Si and SiC under SiO₂, HSE06 was 0.58 eV off on average (28% of the gap). That failed our check, as it did no better between like cases than predicting no change. On Si its +1/0 levels were on average 0.31 eV too low (28%), and its 0/−1 levels 0.13 eV too high (12%). On SiC those of a C adatom over a second-layer C, which may not be the measured centre, were 2.01 eV too high (62%). Against 46 measured levels of main-group defects in bulk crystals, placed in the middle of such stacks' channels, HSE06 gave a value for 43, and was 0.13 eV off on average (7% of the gap). That missed our marks, but beat predicting no change between like cases. Against 24 measured levels of transition metals placed likewise, HSE06 was 0.18 eV off on average (13% of the gap). That passed our check. Against 9 measured levels in insulators, which are less surely assigned, HSE06 gave a value for 7, and was 0.54 eV off on average (8% of the insulator's calculated gap), mostly too low. That missed our marks, but beat predicting no change between like cases. Against 36 measured valence offsets at insulators, HSE06 was 0.73 eV off on average (36% of their size), mostly too low. That missed our marks, but beat predicting no change between like cases. HSE06's isotropic hyperfine couplings were a median of 22% from 9 measured ones. That missed our marks, but beat predicting no change between like cases."], "members": [{"member": "La in place of Al, 0.4 Å into the amorphous InGa₃Zn₂O₈ from interface 1, amorphous InGa₃Zn₂O₈ under amorphous Al₂O₃ (at Al149, which was bonded to five O)", "note": "In HSE06 these atoms have left their sites in the clean stack, by up to 2.1 Å: in charge +2, O130. The energies and levels of such a charge include that rearrangement. In charge 0 the atoms ended in different forms in HSE06 and r²SCAN, so part of their difference is one of structure. In HSE06's charge +2 the stack has rebonded well beyond the defect, and an atom over 5 Å away has moved by over 1 Å. Its energy and levels include that rearrangement. In HSE06's charge +2 the stack's own anions have bonded to each other (O117–O130), which takes two holes. A level that makes such a bond may be the stack's own, and the search reaches it beside only some defects. In a cell of twice the area, charge 0 relaxed to other bonds, which is part of its change there. In HSE06's charge +2 the atoms that have moved or rebonded reach nearly or right across the cell, so that form may need its own periodic images. ", "HSE06": 1.4, "HISS": 1.53, "r²SCAN": 1.36}, {"member": "Mg in place of Al, 0.0 Å into the amorphous InGa₃Zn₂O₈ from interface 1, amorphous InGa₃Zn₂O₈ under amorphous Al₂O₃ (at Al149, which was bonded to five O)", "note": "In HSE06's charge +1 the stack's own anions have bonded to each other (O130–O204), which takes two holes. A level that makes such a bond may be the stack's own, and the search reaches it beside only some defects.", "HSE06": 4.1, "HISS": 4.4}, {"member": "Sc in place of Al, 0.1 Å into the amorphous InGa₃Zn₂O₈ from interface 1, amorphous InGa₃Zn₂O₈ under amorphous Al₂O₃ (at Al149, which was bonded to five O)", "HSE06": -0.53, "HISS": -0.58, "r²SCAN": -0.47}, {"member": "Ti in place of Al, 0.0 Å into the amorphous InGa₃Zn₂O₈ from interface 1, amorphous InGa₃Zn₂O₈ under amorphous Al₂O₃ (at Al149, which was bonded to five O)", "HSE06": 0.59, "HISS": 0.26}, {"member": "Y in place of Al, 0.2 Å into the amorphous InGa₃Zn₂O₈ from interface 1, amorphous InGa₃Zn₂O₈ under amorphous Al₂O₃ (at Al149, which was bonded to five O)", "HSE06": 0.22, "HISS": 0.17, "r²SCAN": 0.17}], "agreement": {"margin": 0.05, "all methods": {"on_each_member's_sign": {"agree": 5, "disagree": 0}, "on_each_pair's_order": {"agree": 10, "disagree": 0}}, "HISS against HSE06": {"on_each_member's_sign": {"agree": 5, "disagree": 0}, "on_each_pair's_order": {"agree": 10, "disagree": 0}, "mean_difference": 0.0, "mean_absolute_difference_as_percent_of_the_mean_size": 12.6, "mean_absolute_difference_in_changes_between_members_as_percent_of_their_mean_size": 13.8}, "r²SCAN against HSE06": {"on_each_member's_sign": {"agree": 3, "disagree": 0}, "on_each_pair's_order": {"agree": 3, "disagree": 0}, "mean_difference": -0.01, "mean_absolute_difference_as_percent_of_the_mean_size": 7.0, "mean_absolute_difference_in_changes_between_members_as_percent_of_their_mean_size": 5.7}}}]}